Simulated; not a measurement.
{"formula": "InCrO4F", "space_group": "C2/m", "property": "surface energy and band edges", "of": {"face": "(1 1 -1)", "termination": "O (out of CrO), with Cr (out of CrO) at 1.59 Å and 2 O at 1.92 Å beneath it as cut"}, "method": {"name": "r²SCAN on a slab, with HSE06 for the band edges that are marked so", "program": "dft", "known_error": "In our tests on ten faces, ionisation energies were on average 0.4 eV off in HSE06 and 0.8 in r²SCAN, and up to 1.1 and 1.7 too low (MgO), and seven faces' affinities 0.3 and 0.4 eV off on average, and up to 0.9 and 1.2; the surface energy is untested."}, "notes": ["The band edges are the crystal's own, and leave out the face's states in the gap.", "The cut isn't flat, but goes round some atoms.", "The cut breaks 4.6 In–O (2.13 Å) bonds per nm², for the two new faces together.", "The slab is bare and stoichiometric. A learned potential (PET-OMat) chose its cut and starting positions, from which r²SCAN relaxed it, with its middle held. A reconstruction may have been missed.", "The remaining notes are on the crystal's structure and ground state.", "In a chromate or an alkali metal's vanadate, the gap in r²SCAN can be too wide, as four were by 15 to 23% in our tests."], "values": {"surface_energy_J_per_m2": 0.37, "ionisation_energy_eV": 9.2, "electron_affinity_eV": 6.47, "ionisation_energy_hse06_eV": 9.95, "electron_affinity_hse06_eV": 6.13, "gap_at_face_eV": 2.33, "filled_surface_states_above_valence_top_eV": 0.4, "tensile_surface_stress_averaged_over_directions_N_per_m": 0.5, "outer_atoms_move_out_from_slab_middle_A": {"O": -0.23}}, "structure": {"cell": {"a": 8.607, "b": 6.9, "c": 8.431, "beta": 119.31}, "sites": [["In", "4i", 0.1744, 0, 0.2082], ["Cr", "4i", 0.3528, 0, 0.6885], ["O", "4i", 0.1998, 0, 0.4724], ["O", "4i", 0.4515, 0, 0.2982], ["O", "8j", 0.1703, 0.3081, 0.2114], ["F", "4i", 0.1065, 0, 0.9325]], "relaxed_in": "r²SCAN", "starting_structure": "a calculated one from the Alexandria database", "slab": {"atoms": 56, "thickness_A": 20.1, "surface_cell": {"a": 5.52, "b": 8.12, "gamma": 104.4}}}, "ground_state": {"method": "r²SCAN", "program": "dft", "energy_above_hull_meV_per_atom": 0, "magnetic_order": "none"}, "run_times": {"this_property": ["The learned potential PET-OMat, first guess at the structure, which DFT may not use (14 atoms): 10 s on 4 vCPUs (AMD EPYC).", "The learned potential PET-OMat, screening and relaxations of candidate slabs, 3 runs (at most 128 atoms): from 1.9 min (1 face) to 13 min (14 faces) on 16 vCPUs (AMD EPYC), summing to 17 min.", "r²SCAN relaxation in a fixed cell, 8 runs (cell with vacuum): from 12 s (28 atoms, 9 k-points, 7 steps) to 47 s (70 atoms, 9 k-points, 7 steps) on 16 vCPUs, summing to 3.3 min.", "r²SCAN single point, 7 runs (cell with vacuum): from 13 s (42 atoms, 6 k-points) to 22 s (56 atoms, 12 k-points) on 16 vCPUs (AMD EPYC), summing to 2.0 min.", "r²SCAN single point, 8 runs: from 10 s (14 atoms, 54 k-points) to 29 s (28 atoms, 16 k-points, cell with vacuum) on 4 vCPUs (AMD EPYC), summing to 2.2 min.", "r²SCAN single point with band energies, 4 runs (cell with vacuum): from 28 s (42 atoms, 16 k-points, bands at 24 k-points) to 47 s (56 atoms, 12 k-points, bands at 29 k-points) on 16 vCPUs (AMD EPYC), summing to 2.4 min.", "r²SCAN single point with band energies, 2 runs (14 atoms, bands at 1 k-point): 8 s (48 k-points) and 8 s (45 k-points) on 4 vCPUs (AMD EPYC).", "HSE06 single point with band energies (14 atoms, 48 k-points, bands at 2 k-points): 12 s on 16 vCPUs (AMD EPYC).", "HSE06 single point, 4 runs (cell with vacuum): from 24 s (28 atoms, 9 k-points) to 68 s (42 atoms, 6 k-points) on 16 vCPUs (AMD EPYC), summing to 2.6 min.", "Together these used 7.5 vCPU-hours.", "These runs were for 4 cuts of its faces together."]}}